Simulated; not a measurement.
{"material": "amorphous Si₈₄Mg₁₆ oxynitride with 49% N", "nominal_atomic_percent": {"Mg": 6.46, "N": 29.23, "O": 30.42, "Si": 33.9}, "how_its_cells_were_made": "The learned potential PET-MAD-S 1.6 cooled 6 melts of about 100 atoms (starting temperature 3800 to 4400 K) at 84 to 97 K/ps, with its pressure corrected to DFT's, to 45% of their starting temperature, and then to 300 K in a few ps. VASP, in r²SCAN+rVV10 without spin, then relaxed each glass's atoms and volume at 0 K. Springs kept the hot anions from pairing. So fast a quench leaves more disorder than a real glass has, and the composition may really crystallise or unmix.", "cell": "Number 6 of 6. One cell's values scatter about the glass's.", "atoms_in_the_cell": {"Mg": 7, "N": 28, "O": 29, "Si": 32}, "structure": {"method": "A learned potential's quench, last relaxed in r²SCAN+rVV10 by our DFT code.", "cubic_cell_side_angstrom": 10.401, "positions_angstrom": {"Mg": [[5.09, 3.75, 3.13], [1.23, 1.1, 6.61], [6.08, 9.42, 6.1], [2.17, 8.49, 1.79], [7.88, 2.65, 2.57], [4.75, 6.29, 1.71], [9.98, 8.83, 7.39]], "N": [[2.47, 7.05, 4.8], [5.55, 9.45, 2.58], [9.14, 9.85, 9.17], [4.48, 3.41, 0.9], [9.34, 4.88, 8.38], [7.47, 9.16, 4.5], [1.36, 4.32, 7.24], [0.81, 9.66, 0.76], [3.8, 1.06, 2.57], [8.02, 6.33, 9.88], [6.74, 8.89, 0.11], [9.9, 3.21, 6.06], [2.97, 2.1, 7.04], [6.92, 7.08, 2.19], [2.07, 9.44, 3.59], [4.16, 4.4, 8.38], [10.1, 8.36, 4.68], [4.91, 3.21, 5.15], [4.04, 8.08, 0.71], [7.56, 1.26, 9.5], [6.11, 1.78, 2.39], [5.24, 0.7, 5.13], [10.23, 1.98, 8.39], [1.51, 9.25, 6.54], [4.84, 0.43, 0.14], [1.51, 4.26, 4.18], [7.31, 2.19, 6.83], [1.14, 1.53, 2.58]], "O": [[4.45, 5.95, 6.26], [3.85, 5.4, 3.15], [3.43, 5.73, 0.13], [2.35, 3.3, 9.51], [1.48, 6.47, 2.43], [9.56, 3.13, 3.31], [2.68, 7.71, 8.61], [4.14, 8.5, 6.42], [9.39, 0.53, 5.53], [6.69, 5.45, 7.45], [0.44, 5.87, 0.09], [8.62, 7.62, 6.79], [5.35, 7.55, 4.4], [9.59, 1.43, 0.73], [9.38, 10.36, 2.87], [10.37, 7.7, 9.03], [5.08, 6.85, 8.8], [8.07, 6.3, 4.47], [10.34, 5.91, 5.61], [5.23, 1.91, 8.39], [9.3, 5.67, 2.22], [1.0, 4.03, 1.65], [7.59, 2.17, 4.51], [6.13, 9.89, 8.17], [3.49, 10.14, 8.29], [2.46, 1.38, 4.82], [7.02, 3.74, 9.26], [6.95, 4.47, 2.79], [9.14, 8.1, 0.94]], "Si": [[2.74, 3.51, 7.89], [7.64, 7.54, 0.64], [0.39, 5.5, 1.63], [2.37, 0.67, 3.34], [9.06, 9.71, 4.32], [2.88, 8.88, 7.46], [5.3, 0.6, 3.32], [6.8, 2.34, 8.46], [7.37, 9.97, 9.34], [3.66, 4.12, 10.06], [8.7, 2.07, 5.74], [3.76, 7.15, 9.71], [5.09, 5.61, 7.69], [10.08, 8.85, 10.25], [7.66, 5.11, 8.7], [0.64, 4.45, 5.66], [6.47, 8.32, 3.44], [6.21, 2.18, 5.44], [9.19, 7.04, 5.42], [1.44, 8.55, 4.87], [0.08, 0.48, 1.74], [2.35, 5.71, 3.68], [3.79, 1.98, 5.61], [9.3, 1.21, 9.53], [9.72, 6.2, 9.39], [4.76, 1.8, 1.29], [5.22, 9.32, 0.9], [0.7, 3.14, 2.98], [10.28, 3.54, 7.78], [4.81, 0.43, 8.85], [7.85, 5.76, 2.96], [4.08, 7.21, 5.36]]}}, "density": {"method": "The volume that VASP's r²SCAN+rVV10 gave after the learned potential's quench.", "known_error": "It was 4% from the measured density (root mean square) in 45 oxide glasses and dense films.", "g_per_cm3": 2.84}, "thermal_conductivity": {"method": "Calculated by the harmonic theory of Allen and Feldman, in r²SCAN+rVV10 without spin, by our plane-wave PAW DFT code. That relaxed the cell's atoms again at its volume, to 0.003 eV/Å, and found its force constants by perturbation theory, at 500 eV and Γ. They were interpolated to 4×4×4 wavevectors, with the long-ranged forces of the Born charges. A mode's diffusivity sums its couplings to the others by the heat flux, and we gave that sum's delta function a Gaussian's standard deviation of 1.7 meV, which is four spacings of the lower half of the modes. The modes have Bose–Einstein statistics, and the structure is frozen at every temperature. Anharmonicity, the long free paths of sound waves, any electrons' heat and a film's interfaces are left out.", "known_error": "It usually reads low, and it failed its check on films. For about 55 bulk oxide glasses at room temperature, it gave a median 0.8 of the measured value, and 0.65 to 1.1 for eight in ten. About a quarter of those were measured as diffusivities, which we multiplied by our own heat capacities. For 19 oxide and nitride films the median was 0.8 too, but that range was 0.5 to 1.6, and it predicted the changes between one laboratory's films no better than assuming none. In–Zn and In–Ga–Zn oxides read 0.45 to 0.75, and no oxide of Hf or Zr could be checked. Other temperatures are nearly unchecked, and the cold values can be much lower still, as Si₃N₄'s was at 100 K.", "cautions": ["Some of these results are doubtful; see the notes after them."], "at_300_k_w_per_m_k": 1.18, "along_x_y_and_z_at_300_k_w_per_m_k": [1.1, 1.25, 1.18], "by_temperature_w_per_m_k": {"100 K": 0.495, "150 K": 0.751, "200 K": 0.937, "250 K": 1.07, "300 K": 1.18, "400 K": 1.31, "500 K": 1.4, "600 K": 1.46}, "notes_on_the_results": {"cautions": ["In this cell, halving or doubling the Gaussian changes the value at 100 K by 10%."]}}, "dielectric_response": {"method": "Perturbation theory in r²SCAN+rVV10 by our DFT code, on a shifted 2×2×2 mesh, with the ions' part from the harmonic modes at Γ. One soft mode can dominate that part in a cell.", "known_error": "These weren't themselves checked against measurements. In 356 oxide cells both constants were a median 2% above those of a method in VASP, whose static constant erred by about 25% against measured oxides. That one was 1.6 to 1.8 times too high for five of nine films with much La or Zr, and only 0.4 to 0.6 of the four highest measured constants, those of Nb₂O₅, SrTa₂O₆, LaLuO₃ and a bismuth borate.", "electronic_dielectric_constant": 3.21, "static_dielectric_constant": 7.46, "mean_born_charges_e": {"Mg": 2.12, "N": -2.22, "O": -1.86, "Si": 3.17}}, "run_times": ["r²SCAN+rVV10 relaxation, perturbation theory with a field and Allen–Feldman sums in our DFT code (96 atoms): 331 s on 16 vCPUs (AMD EPYC)."]}